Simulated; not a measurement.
{"material": "P4/mmm MnIr(110) on P2₁/m NbSe₃(10-1)", "family": "joints between two conductors", "design": {"substrate": "NbSe3", "film": "MnIr", "fit": 1}, "method": "One abrupt interface between two stoichiometric slabs in vacuum, at 0 K, with the film strained to the substrate. Indices are on the axes of each space group's standard setting. Each crystal was relaxed beforehand in r²SCAN+rVV10 in VASP. The learned potential PET-MAD ranked its faces and endings, and with D3 chose the arrangement, and but for magnetic metals and some other magnets set the film's thinning and inner displacements and each slab's far face, which DFT holds as they are. r²SCAN+rVV10 in our DFT code (PAW, 480 eV, dipole correction) relaxed up to 6 Å on each side of the interface, and the same atoms of each slab alone, for up to three pairs of endings. The values are those of the pair with the highest work of separation less the cost of its two cuts, which is the potential's less what the bare slabs gain in DFT.", "check_against_measurements": {"summary": "The works were compared with published values for 30 pairs. The 6 pairs of solid elements, whose values rest on estimated surface energies, were 0.27 J/m² off (root mean square), but the 24 of a metal on a carbide, nitride or boride, mostly measured as liquid drops and then raised by 28% (the median by which the solid metals' calculated surface energies exceed their liquids' measured surface tensions), were 1.3 J/m² too high on average, and their differences hardly beat predicting none (1.15 against 1.26 J/m²). The work functions of 41 faces, nearly all of elements, were 0.31 eV off, and 0.11 eV too low on average. Works between other compounds, and the distance, are unchecked. About a fifth of the library was added after this comparison: most of its magnets, ordered alloys and semimetals, every crystal of over 24 atoms, and those with Pr, Nd or a noble gas.", "properties": {"work of separation": {"bar": "missed, with an error in a change of 1.18 J/m², against a bar of 0.45 and 1.44 for predicting no change", "least_change_taken_as_resolved": "1.45 J/m²"}, "contact potential": {"bar": "missed, with an error in a change of 0.41 eV, against a bar of 0.30 and 0.82 for predicting no change", "least_change_taken_as_resolved": "0.45 eV"}}}, "warnings": ["r²SCAN often makes a magnetic metal's moments too large, as it may MnIr's.", "Nothing tests how far the two crystals would react in time, or whether this interface could be grown. Other faces, endings or oxygen contents can give very different values."], "caution": "Some of these results are doubtful; see the notes after them.", "substrate": {"formula": "NbSe3", "space_group": "P2_1/m", "lattice_lengths_A": [10.082, 3.496, 15.575], "face": "(10-1)", "cells_in_the_ending": 1, "outer_planes_before_relaxing": "Se, Se₄ at 0.9 Å, Se at 1.5 Å, Nb₂ at 2.1 Å", "on_the_relaxed_bare_face": "each element's outermost atom lies at a depth of 0.0 Å for Se and 2.0 Å for Nb", "bare_work_function_eV": 4.77}, "film": {"formula": "MnIr", "space_group": "P4/mmm", "lattice_lengths_A": [2.728, 2.728, 3.598], "face": "(110)", "cells_in_the_ending": 1, "outer_planes_before_relaxing": "MnIr, MnIr at 1.9 Å", "on_the_relaxed_bare_face": "each element's outermost atom lies at a depth of 0.0 Å for Mn and 0.1 Å for Ir", "note": "The lattice lengths are the unstrained crystal's, and the bare levels the strained film's.", "bare_work_function_eV": 4.89}, "fit": "4 cells of MnIr(110) on 1 of NbSe₃(10-1), with [001] along [010], in 54.9 Å² and 96 atoms; the film is strained by +1.8% and −2.8% in the plane and +0.6% along its normal", "values": {"work_of_separation_J_per_m2": 1.66, "shortest_distance_across_A": 2.32, "contact_potential_eV": 0.12}, "standard_errors": {}, "definitions": {"work_of_separation_J_per_m2": "The energy to part the interface into two relaxed slabs, with the film still strained.", "shortest_distance_across_A": "The shortest distance between an atom of the substrate and one of the film.", "contact_potential_eV": "The film's work function less the substrate's, on the bare faces that join."}, "search": ["the learned potential PET-MAD, with D3's dispersion, relaxed 32 placings, and has a work of separation of 1.84 J/m² for this one", "NbSe₃ ends, before relaxing and in one cell of its face, in Se, Se₄ at 0.9 Å, Se at 1.5 Å, Nb₂ at 2.1 Å", "MnIr ends, before relaxing and in one cell of its face, in MnIr, MnIr at 1.9 Å", "MnIr's (110) is (100) on the fcc-like axes that are often used for it", "the potential has no spin, and was given V in place of Mn", "in the search, magnetic MnIr kept its bulk's structure throughout"], "other_endings": [], "bonding": "shortest distance across 2.32 Å (Mn–Se, the film's atom first); contacts within 1.17 times their covalent radii and 0.7 Å of both atoms' shortest: Mn–Se 7.3 per nm² at 2.32–3.00 Å, Ir–Se 9.1 per nm² at 2.46–2.57 Å", "magnetism": ["bulk MnIr is antiferromagnetic, with 3.4 µB on Mn, which came lowest from 6 collinear starts in VASP's r²SCAN before it was relaxed, by 252 meV for each magnetic atom; longer and non-collinear orders weren't tried, and the real crystal's may differ", "in our DFT code's spheres, which differ from VASP's, its magnetic atoms nearest the interface have 3.2 to 4.0 µB on Mn, against 3.9 µB on Mn at the bare face; inside the slab they have 3.3 to 3.4 µB on Mn", "MnIr's cells are counted as magnetic ones, and its slab's moments needn't cancel", "with spins started as in the bulk, the joined cell has 1.6 µB, and its parts 0.4"], "moments_of_the_structures_atoms_bohr_magnetons": [-0.0, 0.0, -0.0, -0.0, -0.0, 0.0, -0.0, -0.0, -0.0, 0.0, 0.0, 0.0, 0.0, -0.0, 0.0, -0.01, -0.0, -0.01, -0.0, -0.0, 0.0, -0.0, -0.0, -0.0, -0.0, -0.0, -0.0, 0.0, -0.0, -0.0, 0.01, 0.06, 0.05, -0.0, 0.0, -0.0, -0.02, 0.0, -0.03, 0.57, -0.09, -0.04, 0.02, -0.05, 0.03, -0.03, 0.02, -0.0, 0.09, -3.83, 3.49, 0.12, 0.0, -3.34, 3.41, -0.01, -0.05, -3.47, 3.93, 0.03, 0.1, -3.83, 3.5, 0.11, 0.06, -3.32, 3.41, -0.04, -0.05, -3.3, 3.24, -0.02, 0.1, -3.83, 3.51, 0.11, 0.05, -3.32, 3.36, -0.02, -0.02, -3.42, 3.23, 0.01, 0.08, -3.83, 3.48, 0.11, 0.02, -3.36, 3.39, -0.01, -0.15, -3.5, 3.97, -0.01], "structure": {"cell_A": [[3.496, 0.0, 0.0], [0.0, 15.713, 0.0], [0.0, 0.0, 43.2]], "symbols": "Se Se Se Se Se Se Nb Nb Nb Se Se Se Se Se Se Nb Nb Nb Se Se Se Se Se Se Se Se Se Se Se Se Nb Nb Nb Se Se Se Se Se Se Nb Nb Nb Se Se Se Se Se Se Ir Mn Mn Ir Ir Mn Mn Ir Ir Mn Mn Ir Ir Mn Mn Ir Ir Mn Mn Ir Ir Mn Mn Ir Ir Mn Mn Ir Ir Mn Mn Ir Ir Mn Mn Ir Ir Mn Mn Ir Ir Mn Mn Ir Ir Mn Mn Ir", "substrate_atoms": 48, "positions_from_the_learned_potential_A": [[0.87, 10.44, 7.18], [2.62, 0.29, 7.98], [2.63, 3.04, 7.98], [2.62, 13.09, 8.11], [2.62, 5.49, 8.23], [0.87, 8.61, 8.69], [2.62, 10.56, 9.17], [0.87, 14.64, 9.38], [0.88, 4.13, 9.66], [0.87, 1.55, 10.58], [0.87, 11.93, 10.58], [0.87, 6.61, 10.86], [2.62, 14.7, 11.36], [2.62, 9.36, 11.65], [2.62, 4.04, 11.65], [2.62, 1.46, 12.55], [2.62, 6.66, 12.85], [0.87, 10.73, 13.06], [2.62, 12.69, 13.5], [0.87, 0.09, 13.98], [0.87, 8.2, 14.14], [0.87, 2.55, 14.25], [0.87, 5.29, 14.27], [2.62, 10.88, 15.04], [0.87, 13.8, 16.66], [2.62, 3.68, 17.44], [2.62, 6.41, 17.46], [2.62, 0.76, 17.57], [2.62, 8.88, 17.73], [0.87, 11.99, 18.21], [2.62, 13.95, 18.65], [0.87, 2.31, 18.86], [0.87, 7.5, 19.16], [0.87, 4.94, 20.04], [0.88, 15.38, 19.93], [0.88, 9.89, 20.58], [2.62, 2.47, 20.89], [2.63, 12.64, 21.02], [2.62, 7.34, 21.24], [2.61, 4.87, 21.99], [2.63, 9.9, 22.61], [0.88, 14.12, 22.23], [2.63, 0.41, 22.58], [0.9, 1.96, 24.65], [0.88, 11.61, 23.75], [0.86, 5.05, 23.92], [0.87, 8.5, 23.99], [2.62, 14.22, 24.08], [0.91, 5.89, 36.02], [2.66, 3.93, 36.02], [2.66, 5.89, 34.08], [0.91, 3.93, 34.08], [0.91, 5.89, 32.14], [2.66, 3.93, 32.14], [2.66, 5.89, 30.2], [0.91, 3.93, 30.2], [0.91, 5.89, 28.26], [2.66, 3.93, 28.26], [2.66, 5.89, 26.32], [0.91, 3.93, 26.32], [0.91, 1.96, 36.02], [2.66, 15.71, 36.02], [2.66, 1.96, 34.08], [0.91, 15.71, 34.08], [0.91, 1.96, 32.14], [2.66, 15.71, 32.14], [2.66, 1.96, 30.2], [0.91, 15.71, 30.2], [0.91, 1.96, 28.26], [2.66, 15.71, 28.26], [2.66, 1.96, 26.32], [0.91, 15.71, 26.32], [0.91, 13.75, 36.02], [2.66, 11.78, 36.02], [2.66, 13.75, 34.08], [0.91, 11.78, 34.08], [0.91, 13.75, 32.14], [2.66, 11.78, 32.14], [2.66, 13.75, 30.2], [0.91, 11.78, 30.2], [0.91, 13.75, 28.26], [2.66, 11.78, 28.26], [2.66, 13.75, 26.32], [0.91, 11.78, 26.32], [0.91, 9.82, 36.02], [2.66, 7.85, 36.02], [2.66, 9.82, 34.08], [0.91, 7.85, 34.08], [0.91, 9.82, 32.14], [2.66, 7.85, 32.14], [2.66, 9.82, 30.2], [0.91, 7.85, 30.2], [0.91, 9.82, 28.26], [2.66, 7.85, 28.26], [2.66, 9.82, 26.32], [0.91, 7.85, 26.32]], "relaxed_positions_A": [[0.87, 10.44, 7.18], [2.62, 0.29, 7.98], [2.63, 3.04, 7.98], [2.62, 13.09, 8.11], [2.62, 5.49, 8.23], [0.87, 8.61, 8.69], [2.62, 10.56, 9.17], [0.87, 14.64, 9.38], [0.88, 4.13, 9.66], [0.87, 1.55, 10.58], [0.87, 11.93, 10.58], [0.87, 6.61, 10.86], [2.62, 14.7, 11.36], [2.62, 9.36, 11.65], [2.62, 4.04, 11.65], [2.62, 1.46, 12.55], [2.62, 6.66, 12.85], [0.87, 10.73, 13.06], [2.62, 12.69, 13.5], [0.87, 0.09, 13.98], [0.87, 8.2, 14.14], [0.87, 2.55, 14.25], [0.87, 5.29, 14.27], [2.62, 10.88, 15.04], [0.87, 13.8, 16.66], [2.62, 3.68, 17.44], [2.62, 6.41, 17.46], [2.62, 0.76, 17.57], [2.62, 8.88, 17.73], [0.87, 11.99, 18.21], [2.62, 13.95, 18.65], [0.87, 2.31, 18.86], [0.87, 7.5, 19.16], [0.88, 4.93, 20.03], [0.87, 15.35, 19.98], [0.88, 9.92, 20.53], [2.62, 2.46, 20.89], [2.62, 12.66, 21.07], [2.62, 7.36, 21.21], [2.62, 4.87, 22.01], [2.62, 9.95, 22.53], [0.87, 14.11, 22.36], [2.62, 0.38, 22.63], [0.9, 1.89, 24.8], [0.88, 11.61, 23.78], [0.88, 4.97, 23.91], [0.88, 8.47, 23.91], [2.61, 14.27, 24.26], [0.9, 5.95, 36.06], [2.65, 3.99, 36.06], [2.65, 5.95, 34.12], [0.9, 3.99, 34.12], [0.9, 5.95, 32.17], [2.65, 3.99, 32.17], [2.65, 5.96, 30.19], [0.9, 4.01, 30.23], [0.9, 5.96, 28.2], [2.65, 4.02, 28.25], [2.65, 5.98, 26.15], [0.9, 3.95, 26.28], [0.9, 2.02, 36.06], [2.65, 15.77, 36.06], [2.65, 2.02, 34.12], [0.9, 15.77, 34.12], [0.9, 2.02, 32.17], [2.65, 15.77, 32.17], [2.65, 2.04, 30.26], [0.9, 15.78, 30.26], [0.9, 2.06, 28.32], [2.65, 15.76, 28.34], [2.65, 2.0, 26.46], [0.91, 15.76, 26.49], [0.9, 13.81, 36.06], [2.65, 11.84, 36.06], [2.65, 13.81, 34.12], [0.9, 11.84, 34.12], [0.9, 13.81, 32.17], [2.65, 11.84, 32.17], [2.65, 13.79, 30.26], [0.9, 11.82, 30.25], [0.9, 13.79, 28.35], [2.65, 11.81, 28.28], [2.65, 13.76, 26.52], [0.9, 11.88, 26.33], [0.9, 9.88, 36.06], [2.65, 7.91, 36.06], [2.65, 9.88, 34.12], [0.9, 7.91, 34.12], [0.9, 9.88, 32.17], [2.65, 7.91, 32.17], [2.65, 9.87, 30.19], [0.9, 7.92, 30.23], [0.9, 9.87, 28.22], [2.65, 7.92, 28.24], [2.65, 9.91, 26.08], [0.9, 7.95, 26.31]], "largest_force_eV_per_A": 0.073}, "notes_on_the_results": {"warnings": ["The joined cell has rearranged, moving an atom of Se in NbSe₃ by 2.1 Å, and another search could end elsewhere."]}, "run_times": ["structure search with the learned potential PET-MAD and D3 (96 atoms): 169 s on 16 vCPUs (AMD EPYC).", "r²SCAN+rVV10 relaxation of a slab in our DFT code, 3 runs (48 to 96 atoms): 74 to 1,959 s each on 16 vCPUs (Intel Xeon).", "r²SCAN+rVV10 single point of a slab in our DFT code (96 atoms): 347 s on 60 vCPUs (Intel Xeon).", "r²SCAN+rVV10 single point of a slab in our DFT code, 2 runs (48 atoms): 36 to 61 s each on 16 vCPUs (AMD EPYC, Intel Xeon)."]}